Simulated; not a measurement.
{"formula": "Mg2Rh12B7", "space_group": "P-6", "property": "plasma frequency and Fermi velocity", "method": {"name": "r²SCAN", "program": "The DFT code and BoltzTraP2 26.3.1", "known_error": "In our tests on 28 metals, its plasma frequencies missed the measured ones by 13% in the median and were mostly too high, most of all in the magnets Fe and FeSn, at 1.7 and 2.6 times the measured."}, "notes": ["BoltzTraP2 interpolated the bands from 260 irreducible k-points. The sums over the Fermi surface are at 300 K, without spin–orbit coupling. The plasma frequency is Drude's, unscreened. All electrons are taken to have one mean free path λ, which isn't calculated. Correlations that make electrons heavier are left out."], "structure": {"cell": {"a": 8.687, "c": 3.789}, "sites": [["Mg", "1a", 0, 0, 0], ["Mg", "1d", "1/3", "2/3", 0.5], ["Rh", "3j", 0.1165, 0.4402, 0], ["Rh", "3j", 0.3843, 0.2035, 0], ["Rh", "3k", 0.0658, 0.7999, 0.5], ["Rh", "3k", 0.5511, 0.1201, 0.5], ["B", "1e", "2/3", "1/3", 0], ["B", "3j", 0.0782, 0.6596, 0], ["B", "3k", 0.2855, 0.0575, 0.5]], "relaxed_in": "r²SCAN", "starting_structure": "a calculated one from the Alexandria database"}, "values": {"plasma_frequency_eV": 2.2, "rms_fermi_velocity_1e5_m_per_s": 2.32, "resistivity_times_mean_free_path_1e-16_ohm_m2": 26.7, "lowest_plasma_frequency_eV": 2.1, "highest_plasma_frequency_eV": 2.4, "resistivity_times_mean_free_path_along_best_axis_1e-16_ohm_m2": 23.8, "resistivity_times_mean_free_path_along_worst_axis_1e-16_ohm_m2": 28.5}, "ground_state": {"method": "r²SCAN", "program": "dft", "energy_above_hull_meV_per_atom": 76, "magnetic_order": "none"}, "notes_on_the_results": {"notes": ["The plasma frequency is 2.10 eV in the ab plane and 2.40 along c, with a root mean square of 2.20. On their own k-mesh, these sums have 0.41 states per eV and atom at the Fermi level.", "The resistivity times λ is 28.5 × 10⁻¹⁶ Ω m² in the ab plane and 23.8 along c, with a harmonic mean of 26.7."]}, "run_times": {"this_property": ["r²SCAN single point with band energies, 5 runs (21 atoms, 275 k-points): from 11 s (bands at 108 k-points) to 1.8 min (bands at 320 k-points) on 16 vCPUs, summing to 3.7 min.", "BoltzTraP2, band interpolation and Boltzmann transport, 3 runs (21 atoms, 8 bands): from 3 s (42 irreducible k-points) to 5 s (260 irreducible k-points) on 4 vCPUs (AMD EPYC), summing to 12 s.", "Together these used 61 vCPU-minutes."]}}